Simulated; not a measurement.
{"formula": "LaSn", "space_group": "Cmcm", "property": "plasma frequency and Fermi velocity", "method": {"name": "r²SCAN", "program": "The DFT code and BoltzTraP2 26.3.1", "known_error": "In our tests on 28 metals, its plasma frequencies missed the measured ones by 13% in the median and were mostly too high, most of all in the magnets Fe and FeSn, at 1.7 and 2.6 times the measured."}, "notes": ["BoltzTraP2 interpolated the bands from 268 irreducible k-points. The sums over the Fermi surface are at 300 K, without spin–orbit coupling. The plasma frequency is Drude's, unscreened. All electrons are taken to have one mean free path λ, which isn't calculated. Correlations that make electrons heavier are left out."], "values": {"plasma_frequency_eV": 2.88, "rms_fermi_velocity_1e5_m_per_s": 3.76, "resistivity_times_mean_free_path_1e-16_ohm_m2": 23.6, "lowest_plasma_frequency_eV": 1.49, "highest_plasma_frequency_eV": 4.12, "resistivity_times_mean_free_path_along_best_axis_1e-16_ohm_m2": 11.2, "resistivity_times_mean_free_path_along_worst_axis_1e-16_ohm_m2": 85.4}, "structure": {"cell": {"a": 4.839, "b": 12.006, "c": 4.446}, "sites": [["La", "4c", 0, 0.1361, 0.25], ["Sn", "4c", 0, 0.4136, 0.25]], "relaxed_in": "r²SCAN", "starting_structure": "a calculated one from the Materials Project"}, "ground_state": {"method": "r²SCAN", "program": "dft", "energy_above_hull_meV_per_atom": 0, "magnetic_order": "none"}, "notes_on_the_results": {"notes": ["The plasma frequency is 4.12 eV along c, 2.39 along b and 1.49 along a, with a root mean square of 2.88.", "The resistivity times λ is 11.2 × 10⁻¹⁶ Ω m² along c, 38.3 along b and 85.4 along a, with a harmonic mean of 23.6."]}, "run_times": {"this_property": ["r²SCAN single point with band energies, 3 runs (4 atoms, 320 k-points): from 12 s (bands at 106 k-points) to 25 s (bands at 320 k-points) on 4 vCPUs (AMD EPYC), summing to 54 s.", "BoltzTraP2, band interpolation and Boltzmann transport, 2 runs (4 atoms, 3 bands): 3 s (106 irreducible k-points) and 3 s (268 irreducible k-points) on 4 vCPUs (AMD EPYC).", "Together these used 4.0 vCPU-minutes."]}}